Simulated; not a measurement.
{"formula": "Cs3Rb2CeF9", "space_group": "P-3m1", "property": "orbital make-up of the electronic states", "method": {"name": "r²SCAN, with Löwdin's projections of the states", "program": "our DFT code", "known_error": "In our tests on 61 crystals, our DFT code and VASP agreed within 0.05 eV on a centre and 1 point on a share nine times in ten, but another choice of orbitals often changes a share by 10 to 60% of itself, and typically moves a centre by 0.1 eV, or by 0.3 for an early metal's d and 0.7 for a metal's p."}, "notes": ["Our DFT code projects the states on free atoms' orbitals, made orthogonal by Löwdin's method, and our own script averages over energy, so counts and shares are approximate.", "A shell's centre is the mean energy of the middle 80% of its filled states, over all its element's atoms, and its marks are the means around their 10% and 90% points. Its count includes its share of the bonds, so a formally empty shell has one too.", "What a shell has below the lowest energy that is counted, as in the 2s bands of N, O and F, is left out, so its count can be short.", "Energies are from the valence-band top, and states are counted down to −12 eV, or −17 for Cs 5p and Rb 4p. A shell may have gaps between its marks, so its centre is a mean and needn't be a level. Weight in a distant band can pull a mark far out, and the centre too.", "The shares of the highest filled and the lowest empty state are means over any states that are degenerate with them. Those within 0.3 eV can differ, since a flatter band nearby can outweigh that state.", "The rest of the states lies in shells that aren't named, such as most elements' outer s, or in no orbital, as between the atoms. Most metals' empty p shells aren't projected on, so their neighbours' counts and shares take in part of that weight.", "The empty d shell of Cs isn't projected on, so the other atoms' shares take in part of that weight.", "The d shell of Ce is wide enough to take in part of the neighbours' states, so its weight in the filled states can be too high.", "These states are calculated without spin–orbit coupling, which would split Ce 4f, Cs 5p and Rb 4p.", "The remaining notes are on the crystal's structure and ground state.", "The gap of a halide in r²SCAN is typically 25 to 35% too narrow, by our tests."], "values": {"filled_shells": {"Cs 5p": {"electrons_per_atom": 5.9, "centre_eV": -5.71, "lower_mark_eV": -6.0, "upper_mark_eV": -5.5}, "Rb 4p": {"electrons_per_atom": 6.0, "centre_eV": -7.26, "lower_mark_eV": -7.4, "upper_mark_eV": -6.6}, "Ce 5d": {"electrons_per_atom": 1.2, "centre_eV": -3.29, "lower_mark_eV": -3.8, "upper_mark_eV": -3.1}, "Ce 4f": {"electrons_per_atom": 0.8, "centre_eV": -2.38, "lower_mark_eV": -2.7, "upper_mark_eV": -1.8}, "F 2p": {"electrons_per_atom": 5.6, "centre_eV": -1.75, "lower_mark_eV": -3.3, "upper_mark_eV": -0.1}}, "shares_within_0.3_eV_of_the_valence_band_top_percent": {"F 2p": 95, "the rest": 5}, "shares_within_0.3_eV_of_the_conduction_band_bottom_percent": {"Ce 4f": 97, "F 2p": 2}, "shares_of_the_highest_filled_state_percent": {"F 2p": 99, "the rest": 1}, "shares_of_the_lowest_empty_state_percent": {"Ce 4f": 100}}, "structure": {"cell": {"a": 7.083, "c": 8.752}, "sites": [["Cs", "1a", 0, 0, 0], ["Cs", "2d", "1/3", "2/3", 0.2299], ["Rb", "2d", "1/3", "2/3", 0.8042], ["Ce", "1b", 0, 0, 0.5], ["F", "3e", 0.5, 0, 0], ["F", "6i", 0.1395, 0.8605, 0.6505]], "relaxed_in": "r²SCAN", "starting_structure": "a calculated one from the Alexandria database"}, "ground_state": {"method": "r²SCAN", "program": "our DFT code", "energy_above_hull_meV_per_atom": 59, "magnetic_order": "none"}, "notes_on_the_results": {"notes": ["The highest energy at which Cs 5p holds most of the states is −5.37 eV, and the next band begins 1.70 eV above that. The highest energy at which Rb 4p holds most of the states is −7.12 eV, and the next band begins 1.00 eV above that."]}, "run_times": {"this_property": ["Our DFT code, r²SCAN single point with density of states (15 atoms, 48 k-points, 567-point k-mesh for the density of states): 26 s on 16 vCPUs (Intel Xeon)."]}}